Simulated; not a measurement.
{"formula": "V3Rh5Pd", "space_group": "P6_3/mcm", "property": "plasma frequency and Fermi velocity", "method": {"name": "r²SCAN", "program": "The DFT code and BoltzTraP2 26.3.1", "known_error": "In our tests on 28 metals, its plasma frequencies missed the measured ones by 13% in the median and were mostly too high, most of all in the magnets Fe and FeSn, at 1.7 and 2.6 times the measured."}, "notes": ["BoltzTraP2 interpolated the bands from 3000 irreducible k-points. The sums over the Fermi surface are at 300 K, without spin–orbit coupling. The plasma frequency is Drude's, unscreened. All electrons are taken to have one mean free path λ, which isn't calculated. Correlations that make electrons heavier are left out.", "These are the figures of the magnetic order that is given, and can change much with that order.", "The remaining notes are on the crystal's structure and ground state.", "r²SCAN can give a metal moments that are too large, or that the real one lacks, and can choose the wrong order."], "structure": {"cell": {"a": 7.33, "c": 5.327}, "sites": [["V", "6g", 0.3383, 0, 0.25], ["Rh", "4d", "1/3", "2/3", 0], ["Rh", "6g", 0.666, 0, 0.25], ["Pd", "2b", 0, 0, 0]], "relaxed_in": "r²SCAN", "starting_structure": "a calculated one from the Alexandria database"}, "values": {"plasma_frequency_eV": 2.92, "rms_fermi_velocity_1e5_m_per_s": 2.38, "resistivity_times_mean_free_path_1e-16_ohm_m2": 16.0, "lowest_plasma_frequency_eV": 2.63, "highest_plasma_frequency_eV": 3.43, "resistivity_times_mean_free_path_along_best_axis_1e-16_ohm_m2": 11.4, "resistivity_times_mean_free_path_along_worst_axis_1e-16_ohm_m2": 20.0, "spin_polarisation_of_current_percent": -2}, "ground_state": {"method": "r²SCAN", "program": "dft", "energy_above_hull_meV_per_atom": 61, "magnetic_order": "ferromagnetic"}, "notes_on_the_results": {"notes": ["The plasma frequency is 2.63 eV in the ab plane and 3.43 along c, with a root mean square of 2.92.", "The resistivity times λ is 20.0 × 10⁻¹⁶ Ω m² in the ab plane and 11.4 along c, with a harmonic mean of 16.0.", "The mean plasma frequency is 2.05 eV for the majority spin and 2.09 eV for the minority spin, which add in squares. In these sums the two spins have 0.36 and 0.43 states per eV and atom, with root-mean-square velocities of 2.47 and 2.30 × 10⁵ m/s. With one relaxation time, the current's spin polarisation is 2%, in favour of the minority spin."]}, "run_times": {"this_property": ["r²SCAN single point with band energies, 31 runs (18 atoms, 480 k-points, spin-polarised): from 36 s (bands at 40 k-points) to 2.4 min (bands at 272 k-points) on 16 vCPUs (Intel Xeon), summing to 49 min.", "BoltzTraP2, band interpolation and Boltzmann transport, 6 runs (18 atoms): from 8 s (32 bands, 189 irreducible k-points) to 2.5 min (33 bands, 3,000 irreducible k-points) on 4 vCPUs (AMD EPYC), summing to 3.6 min.", "Together these used 13 vCPU-hours."]}}